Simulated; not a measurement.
{"formula": "V2S3", "space_group": "P2_1/m", "property": "relaxed structure and formation energy", "method": {"name": "r²SCAN", "program": "dft", "known_error": "On compounds other than oxides and halides in our tests, it missed measured formation enthalpies by 0.06 eV per atom and volumes by 1.6% on average. Its competing phases and elements may have used any of our builds. Put on one zero, their energies agreed within 0.13 meV per atom in nine of ten, but about one magnetic run in fifty ended in another state."}, "notes": ["A learned potential took the relaxation's first steps, and DFT finished it. No distortion of lower symmetry was looked for, except any that an order of spins or orbitals brings, so the crystal may be unstable against one.", "The hull is built from a list of measured and predicted phases of these elements, in the same method. Most of those were relaxed by a learned potential and then loosely by DFT, which in a few left the potential's cell as it was.", "In our tests the cohesive energies of 22 transition metals missed by 0.4 eV per atom on average, and a compound carries its elements' errors in proportion.", "A label such as V1 counts that element's sites, in the structure's order.", "The formation energy is relative to bcc V and orthorhombic S₈.", "Its gap is called direct or indirect in the zone of the magnetic cell, which is twice as large as the crystal's primitive cell and folds its bands.", "r²SCAN can choose the wrong magnetic order, or give one to a crystal that really has none."], "caution": "Some of these results are doubtful; see the notes after them.", "values": {"formation_energy_eV_per_atom": -1.218, "energy_above_hull_meV_per_atom": 18, "cohesive_energy_eV_per_atom": 4.86, "band_gap_eV": 0.22, "gap_is_direct": true, "least_direct_gap_eV": 0.22, "density_g_per_cm3": 3.81, "volume_Å3_per_atom": 17.24, "magnetic_order": "antiferromagnetic", "kind_of_order_is_decided_in_this_method": true, "net_moment_μB_per_formula_unit": 0.0, "dimensions_of_bonding": 3, "is_polar": false, "nearest_neighbours_Å": {"V–S": 2.27}, "neighbours": {"V1": "6 S at 2.27 to 2.56 Å and 3 V (2 at 3.05 and 1 at 3.06 Å) [VS₆ octahedron, uneven bonds, angles 83 to 97°]", "V2": "6 S at 2.32 to 2.55 Å and 3 V (1 at 3.06 and 2 at 3.08 Å) [VS₆ octahedron, angles 81 to 98°]", "S1": "4 V (1 at 2.32, 2 at 2.38 and 1 at 2.54 Å)", "S2": "3 V (1 at 2.27 and 2 at 2.36 Å)", "S3": "5 V (2 at 2.51, 1 at 2.55 and 2 at 2.56 Å)"}, "lowest_mixture_of_other_formulas": [{"formula": "V5S8", "space_group": "C2/m", "share_of_atoms": 0.65, "formation_energy_eV_per_atom": -1.2, "structure_is_from": "the Materials Project"}, {"formula": "V3S4", "space_group": "C2/m", "share_of_atoms": 0.35, "formation_energy_eV_per_atom": -1.304, "structure_is_from": "the Materials Project"}], "energy_above_that_mixture_meV_per_atom": 18}, "measured": ["Measured on V2S3 (monoclinic): density 4.7 g/cm³.", "Measured on V2S3 (phase not stated): density 4.72 g/cm³ (294 K)."], "structure": {"cell": {"a": 5.979, "b": 3.475, "c": 8.516, "beta": 102.98}, "sites": [["V", "2e", 0.115, 0.25, 0.1429], ["V", "2e", 0.2905, 0.25, 0.5097], ["S", "2e", 0.5176, 0.25, 0.3217], ["S", "2e", 0.7473, 0.25, -0.0015], ["S", "2e", 0.961, 0.25, 0.6541]], "relaxed_in": "r²SCAN", "before_relaxation": {"source": "a calculated one, made by putting other elements into a structure from the Materials Project or the Crystallography Open Database and relaxing it with the learned potential PET-OMat", "space_group": "P2_1/m", "cell": {"a": 6.005, "b": 3.222, "c": 8.382, "beta": 103.43}, "sites": [["V", "2e", 0.1184, 0.25, 0.1419], ["V", "2e", 0.308, 0.25, 0.5074], ["S", "2e", 0.515, 0.25, 0.3087], ["S", "2e", 0.744, 0.25, 0.0094], ["S", "2e", 0.9666, 0.25, 0.6542]]}}, "notes_on_the_results": {"notes": ["Through its 6 S, V1 shares a face with 1 V, edges with 4 V, and corners with 6 V (V–S–V 127 to 132°). Through its 6 S, V2 shares a face with 1 V, edges with 6 V, and corners with 6 V (V–S–V 127 to 132°).", "Another structure of this formula, one built by analogy with a form of Cr₂S₃, in space group P-1, lies 2 meV per atom above the crystal, which counts as a tie, and has nearly the same volume.", "The relaxed crystal is itself among the listed phases, one from Alexandria.", "Calculated moments can open a gap as narrow as this crystal's in one that is really a metal, as r²SCAN's do in TaSe₂, though a real gap may also be wider."]}, "run_times": {"relaxation_and_ground_state": ["The learned potential PET-OMat, first guess at the structure, which DFT may not use (10 atoms): 8 s on 4 vCPUs (AMD EPYC).", "r²SCAN single point, 2 runs (10 atoms): 6 s (60 k-points, spin-polarised) and 11 s (294 k-points, light settings) on 4 vCPUs.", "r²SCAN single point, 53 runs (spin-polarised): from 6 s (10 atoms, 288 k-points, light settings) to 39 s (20 atoms, 280 k-points) on 16 vCPUs (AMD EPYC), summing to 11 min.", "r²SCAN relaxation, 13 runs (spin-polarised): from 12 s (10 atoms, 252 k-points, 4 steps) to 41 s (20 atoms, 135 k-points, 8 steps) on 16 vCPUs (AMD EPYC), summing to 5.2 min.", "r²SCAN relaxation (10 atoms, 252 k-points, spin-polarised, 7 steps): 4.5 min on 16 vCPUs (AMD EPYC).", "r²SCAN single point (10 atoms, 490 k-points, spin-polarised): 73 s on 16 vCPUs (AMD EPYC).", "r²SCAN single point with band energies, 3 runs (20 atoms, 300 k-points, spin-polarised): from 19 s (bands at 11 k-points) to 37 s (bands at 118 k-points) on 16 vCPUs (AMD EPYC), summing to 78 s.", "Together these used 6.1 vCPU-hours."]}}